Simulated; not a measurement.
{"formula": "GaAl2(PO4)3", "space_group": "C2", "property": "large polarons", "method": {"name": "r²SCAN, by Fröhlich's model and Feynman's solution of it, from the band masses, the Born charges and the vibrations at Γ", "program": "dft", "known_error": "In our tests on six simple semiconductors and halides, the electrons' coupling lay within 20% of the value that follows from measurements in five (listed by Devreese, arXiv:cond-mat/0004497) and was half of it in CuCl (whose measured phonon we took from memory), and holes, edges of d or f bands and compounds of Pb, Bi or Po weren't tested."}, "notes": ["Masses are in electron masses, at the polar phonons' energy from each band edge, and α is the Fröhlich coupling. The model leaves out short-range forces, which can trap a carrier whatever its α.", "Here k is in the reciprocal vectors of the cell that is given.", "The remaining notes are on the crystal's structure and ground state.", "The gap in r²SCAN is typically 20 to 30% too narrow, by our tests."], "values": {"electron_frohlich_coupling": 2.22, "electron_polaron_binding_meV": 184, "electron_polaron_mass_m_e": 0.97, "hole_frohlich_coupling": 9.08, "hole_polaron_binding_meV": null, "hole_polaron_mass_m_e": null, "mean_longitudinal_polar_phonon_meV": 80}, "structure": {"cell": {"a": 8.539, "b": 4.942, "c": 10.993, "beta": 90.58}, "sites": [["Ga", "2a", 0, 0.0021, 0], ["Al", "4c", 0.2304, 0.6976, 0.3329], ["P", "2b", 0, 0.0005, 0.5], ["P", "4c", 0.2292, 0.6994, 0.8322], ["O", "4c", 0.06, 0.8204, 0.3974], ["O", "4c", 0.0674, 0.7994, 0.8721], ["O", "4c", 0.1304, 0.1819, 0.55], ["O", "4c", 0.1589, 0.212, 0.0578], ["O", "4c", 0.2068, 0.3771, 0.2699], ["O", "4c", 0.2108, 0.4106, 0.7849]], "relaxed_in": "r²SCAN", "starting_structure": "a calculated one from the Materials Project"}, "ground_state": {"method": "r²SCAN", "program": "dft", "energy_above_hull_meV_per_atom": 0, "magnetic_order": "none"}, "notes_on_the_results": {"notes": ["ε∞ is 2.41 and ε₀ is 4.83, and 1/ε∞ − 1/ε₀, as a mean over directions, is 0.207. The longitudinal polar modes that screen most lie between 29 and 153 meV. One mean stands for them only roughly.", "Electrons, at Γ: the conductivity mass is 0.62, and α uses ⟨√m⟩² = 0.61. Summed over the polar modes, α is 2.22, and with a mean phonon of 80 meV the length √(ħ/2mω) is 8.8 Å. The polaron is bound by 184 meV, and its mass is 0.97.", "Holes, at a point near k = (1, 0.28, 0): the conductivity mass is 12, and α uses ⟨√m⟩² = 9.9. Summed over the polar modes, α is 9.08, and with a mean phonon of 80 meV the length √(ħ/2mω) is 2.2 Å. The polaron is bound by 926 meV, and its mass is 1100. With the band's anisotropy, the coupling adds to the polaron's mass, to first order, as α = 11.35 would in a round band. By direction and band, the masses run from about 2.4 to 26 or more, so one mass stands for them only roughly. The polaron's binding and mass count as no value, since so strongly coupled a carrier may well trap itself and hop, which a large polaron's model doesn't describe. Many carriers would lie further from the edge than the band was followed, so the conductivity mass and the polaron's mass are rough.", "Each band within 0.12 eV of an edge is calculated out to 0.4 Å⁻¹ from it, and interpolated smoothly between the calculated directions. The conductivity mass is from the carriers' mean squared speed in those bands, by Boltzmann's weights. Their kT is set to two fifths of the phonons' energy, so that a parabolic band's current would be carried at that energy.", "For the coupling and the range of masses, a band is taken as a parabola in each direction, which understates α and the polaron's mass where it flattens further out. Where it doesn't reach the phonons' energy, the parabola is fitted where it comes nearest to that, and is rough. In the coupling, a split-off band counts by its Boltzmann factor at 300 K, or is left out if it's over 0.04 eV away and flat in some direction. A polaron's mass is the conductivity mass times the factor that Feynman's whole solution gives for the ellipsoid that best fits its band."]}, "run_times": {"this_property": ["r²SCAN DFPT Γ-point phonons, permittivity and Born charges with their ground state (18 atoms, 50 k-points, further k-points of its own for the field's response): 50 s on 16 vCPUs (Intel Xeon).", "r²SCAN single point with band energies, 2 runs (18 atoms, 50 k-points): 18 s (bands at 197 k-points) and 27 s (bands at 98 k-points) on 16 vCPUs.", "r²SCAN single point with band energies (18 atoms, 50 k-points, bands at 1 k-point): 19 s on 4 vCPUs (Intel Xeon).", "Together these used 27 vCPU-minutes."]}}